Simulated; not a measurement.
{"defect": "interstitial O", "place": "5.2 Å into the amorphous Al₂O₃ from interface 2, the lower (001) face of Si under Al₂O₃", "stack": "Al₂O₃ on Si(001)", "series": ["interstitial O in a stack of Al₂O₃ on Si(001), by its depth at interface 2, the lower (001) face of Si under Al₂O₃"], "model": "The clean cell has 255 atoms and is 10.9 × 10.9 Å in the plane. It repeats 17 Å of Si and 15 Å of amorphous Al₂O₃, with no vacuum. The cell is a periodic stack of 17 Å of Si(001), at its own r²SCAN lattice in the plane, and 15 Å of amorphous Al₂O₃, of about 3.2 g/cm³. The channel's two faces have 24 Si–O and 4 Si–H bonds, and 2 Si–Si between their own atoms. The film has just enough oxygen to close every shell. The learned potentials NEP89 and PET-MAD melted the film and cooled it over about 110 ps, with restraints that kept the faces' chosen bonds, the layers and a small dipole, and kept it from crystallising. It was chosen from several such quenches for a clean gap and a weak field in the channel, in r²SCAN. r²SCAN made and undid 12 defects in it, to let it settle, and relaxed its atoms and its period. A real interface has many local structures, and this is only one model. The disorder of so small a cell leaves a built-in field of about 0.7 V/nm in the film, in HSE06, which shifts its levels with depth.", "method": "Plane-wave PAW DFT in our DFT code, with waves that fade out about a cutoff of 510 eV and end at 561, the one k-point (¼, ¼, ¼) and 0.01 eV of Gaussian smearing. The meta-GGA r²SCAN and the screened hybrid HSE06 each relaxed all the atoms, at a fixed lattice. The learned potential PET-MAD, which knows no charge, relaxed 150 starts near this site and proposed 32 forms. Rough neutral single points, and then the relaxed states' orbitals, suggested which charges could be stable with the Fermi level between about -1.6 and 2.5 eV on HSE06's scale below. No charge past ±4 was tried, nor past ±2 in a cell that differs from the clean one only by an O atom or an added H. r²SCAN relaxed the likeliest forms, and some that were built by rule, with the charge 0, −1 or −2. In each charge that it held, it also relaxed any new form among the lowest two that another learned potential found from those forms and 32 or more distortions. That search had two rounds, whose starts and forms are counted together, repeats included. The second had more and other distortions, and handed up to twice as many forms to r²SCAN. HSE06 relaxed the lowest of them and further starts, with the charge 0, −1 or −2. Each charge's lowest state was then solved again, in every functional, with a free spin and a search for lower electronic states. A charge counts only if it stays at the defect. Its periodic images are removed by this study's own solution of Komsa and Pasquarello's model, with a Gaussian charge and a fitted dipole between layers of calculated permittivity, lined up at the far atoms. As a check, HSE06 relaxed each state again in a cell of twice the area, without that search. A layer's band edges are calculated apart, in the same functional on a k-mesh, and lined up by the potential at its inner atoms. They are the bulk material's, and lack a thin layer's confinement, though a monolayer's are those of the lone sheet. A crystal's have r²SCAN's shift from spin–orbit coupling, which nothing else has, and a glass's lie in the tails of its bands. No energy has vibrations or temperature.", "known_errors": "Against 10 measured levels of dangling bonds at Si and SiC under SiO₂, HSE06 was 0.58 eV off on average (28% of the gap). That failed our check, as it did no better between like cases than predicting no change. On Si its +1/0 levels were on average 0.31 eV too low (28%), and its 0/−1 levels 0.13 eV too high (12%). On SiC those of a C adatom over a second-layer C, which may not be the measured centre, were 2.01 eV too high (62%). Against 46 measured levels of main-group defects in bulk crystals, placed in the middle of such stacks' channels, HSE06 gave a value for 43, and was 0.13 eV off on average (7% of the gap). That missed our marks, but beat predicting no change between like cases. Against 24 measured levels of transition metals placed likewise, HSE06 was 0.18 eV off on average (13% of the gap). That passed our check. Against 9 measured levels in insulators, which are less surely assigned, HSE06 gave a value for 7, and was 0.54 eV off on average (8% of the insulator's calculated gap), mostly too low. That missed our marks, but beat predicting no change between like cases. Against 36 measured valence offsets at insulators, HSE06 was 0.73 eV off on average (36% of their size), mostly too low. That missed our marks, but beat predicting no change between like cases. HSE06's isotropic hyperfine couplings were a median of 22% from 9 measured ones. That missed our marks, but beat predicting no change between like cases. This stack's HSE06 barrier for holes from Si into amorphous Al₂O₃, as a mean over its interfaces, is 0.44 eV (14%) under the median of 4 laboratories' measurements, which span 0.8 eV. This stack's HSE06 barrier for electrons from the valence edge of Si into amorphous Al₂O₃, as a mean over its interfaces, is 0.74 eV (22%) under the median of 2 laboratories' measurements. A 4×4 k-mesh moved r²SCAN's formation energies of seven defects by up to 0.03 eV (about 1%) in a stack on Si that is 12 Å wide, and a Si vacancy's by 0.18 eV (about 5%) in one of 11 Å. The search for forms had one round unless the method says two, and it can miss a lower one, above all in a glass. After one round, a harder search put some charge over 0.1 eV lower in r²SCAN in 18 of 70 random defects, by 0.55 eV on average (19% of those formation energies) and up to 1.3. After two, a third round did so in 8 of 50 others, by 0.47 eV on average (23% of those formation energies) and up to 1.0. A state with fewer than two unpaired electrons had our DFT code's light search for lower electronic states, and its standard one lowered none of 180 such states. In 139 defects, VASP's r²SCAN levels on the same structures differed by 0.02 eV on average (0.8% of the first layer's HSE06 gap).", "notes": ["The defect may have further levels in its own layer's wider gap, since a charge whose orbital lies in the bands of Si can't be kept on it here.", "In charge −2 it lies 6.9 Å into the amorphous Al₂O₃ from interface 2, the lower (001) face of Si under Al₂O₃.", "At a level outside the gap of Si, one of the two charges would in time give its carrier to those bands. It stays at the defect here, since this thin cell's gap is wider or its own atoms hold it."], "conventions": "Edges, levels and orbitals count from each functional's own valence edge of Si, where that layer comes nearest to the defect. A formation energy has the Fermi level there, and exchanges atoms with O₂ molecules. Atoms keep their numbers in the clean stack. The near atoms' places count from the defect's centre, with z across the layers. Each is at its periodic image nearest that, so a bond may cross the cell's edge. An IAO charge is an atom's charge in our DFT code's intrinsic atomic orbitals. A distortion includes any shift of whole layers against each other, which so small a cell can exaggerate.", "band_edges_eV": {"HSE06": {"Si": {"valence": 0.0, "conduction": 1.13}, "amorphous Al₂O₃": {"valence": -3.01, "conduction": 2.43}}, "HISS": {"Si": {"valence": 0.0, "conduction": 1.41}, "amorphous Al₂O₃": {"valence": -3.46, "conduction": 3.05}}, "TASK": {"Si": {"valence": 0.0, "conduction": 1.0}, "amorphous Al₂O₃": {"valence": -2.69, "conduction": 3.43}}, "r²SCAN": {"Si": {"valence": 0.0, "conduction": 0.76}, "amorphous Al₂O₃": {"valence": -2.4, "conduction": 1.97}}, "G₀W₀ from HSE06, in the bulk crystal, on HSE06's scale, with no like correction to the defect's levels": {"known_error": "G₀W₀'s edges aren't shown to be better than the hybrids'. It has no vertex terms or vibrations, its gap of Si is 1.41 eV, or 26% over the 1.12 measured at room temperature, and a start from r²SCAN made seven crystals' gaps 6 to 15% narrower.", "Si": {"valence": -0.55, "conduction": 0.86}}}, "lowest held charges as the Fermi level rises through the gap of Si": {"HSE06": ["−2"], "HISS": ["−2"], "TASK": ["−2"], "r²SCAN": ["−2"]}, "charge_transition_levels": [{"charges": "0/−2", "eV": {"HSE06": -0.92, "HISS": -0.73, "TASK": -1.71, "r²SCAN": -1.29}, "against Si": {"under the valence edge": ["HSE06", "HISS", "TASK", "r²SCAN"]}, "in_HSE06": {"both_charges_can_be_the_lowest": true, "mass_weighted_distortion_angstrom_root_u": 15.2, "note": "The two charges differ in their bonds, so the distortion and any relaxation energy include that rebonding, which may have a barrier.", "from the edges of Si, eV": {"over_valence": -0.92, "under_conduction": 2.05}, "from the edges of amorphous Al₂O₃, eV": {"over_valence": 2.08, "under_conduction": 3.35}, "eV in a cell of twice the area": -0.94}}], "charge_states": [{"charge": "0", "formation_energy_eV": {"HSE06": 0.36, "HISS": 0.29, "r²SCAN": 0.19}, "in_HSE06": {"net_spin_moment_mu_B": 0, "atoms": [{"atom": "O256", "bonds_angstrom": {"O198": 1.444, "Al151": 1.911, "Al252": 2.055}, "bond_angles_degrees": [101.7, 123.7, 134.3], "iao_charge": -0.43}, {"atom": "Al132", "bonds_angstrom": {"O164": 1.782, "O236": 1.785, "O178": 1.838, "O201": 1.864, "O198": 2.266}, "iao_charge": 1.32, "iao_charge_in_the_clean_stack": 1.29}, {"atom": "O186", "bonds_angstrom": {"Al212": 1.76, "Al174": 1.773, "Al168": 2.131}, "bond_angles_degrees": [87.4, 108.9, 163.4], "iao_charge": -0.91, "iao_charge_in_the_clean_stack": -0.9}], "new_bonds_angstrom": {"O134–Al162": 2.21, "Al151–O256": 1.91, "O198–O256": 1.44, "Al252–O256": 2.06}, "broken_bonds_angstrom": {"Al132–O186": 2.46}, "largest_move_of_a_host_atom_angstrom": {"within 5 Å": 0.61, "beyond": 0.18}, "included_correction_for_periodic_images_eV": -0.01, "near_atoms_angstrom": {"O256": [0.0, 0.0, 0.0], "O198": [0.72, 0.29, -1.22], "Al151": [0.03, -1.7, 0.88], "Al252": [-1.38, 1.03, 1.13], "O207": [-0.94, -0.55, 1.95], "Al162": [2.18, 1.46, -0.81], "O208": [-1.29, 2.46, 0.07], "O190": [1.21, -2.49, -0.4], "O152": [2.48, 1.1, 1.02], "Al250": [1.96, -1.4, -1.69], "O188": [-2.73, -1.23, -0.63], "O176": [1.42, -1.74, 2.11], "O201": [-0.55, -1.79, -2.54], "Al145": [2.36, -0.29, 2.19], "Al132": [-0.07, -0.16, -3.29], "O128": [3.16, -0.2, -1.1], "O223": [-1.24, -3.0, 0.98], "O236": [-1.1, 1.3, -3.33], "O178": [1.7, -0.63, -3.33], "O164": [-0.61, -0.93, -4.81], "O186": [1.16, 1.51, -4.61], "Al212": [1.87, 2.91, -3.81], "Al174": [2.38, 0.23, -4.73], "Al168": [-0.68, 2.59, -4.66]}}, "change of HSE06's formation energy in a cell of twice the area, eV": 0.01, "higher_forms_without_the_electronic_search": {"HSE06": [{"eV_higher": 0.11, "net_spin_moment_mu_B": 0, "new_bonds_angstrom": {"Al151–O256": 1.88, "O198–O256": 1.43, "Al250–O256": 1.85}, "broken_bonds_angstrom": {"O198–Al250": 2.69}}], "r²SCAN": [{"eV_higher": 0.17, "net_spin_moment_mu_B": 0, "new_bonds_angstrom": {"Al151–O256": 1.88, "O198–O256": 1.46, "Al250–O256": 1.85}, "broken_bonds_angstrom": {"O198–Al250": 2.71}}, {"eV_higher": 0.67, "net_spin_moment_mu_B": 0, "new_bonds_angstrom": {"O134–Al162": 2.19, "Al162–O256": 1.77, "O195–Al226": 2.04, "O198–O256": 1.47}, "broken_bonds_angstrom": {"Al132–O201": 2.63, "Al136–O195": 2.33, "Al162–O198": 2.76}}, {"eV_higher": 0.85, "net_spin_moment_mu_B": 0, "new_bonds_angstrom": {"Al168–O256": 1.91, "Al194–O256": 2.25, "O236–O256": 1.49}, "broken_bonds_angstrom": {"Al168–O236": 2.8}}, {"eV_higher": 1.17, "net_spin_moment_mu_B": 0, "new_bonds_angstrom": {"Al162–O256": 1.89, "O198–O256": 1.53, "Al252–O256": 2.14}}]}}, {"charge": "−2", "formation_energy_eV": {"HSE06": -1.49, "HISS": -1.18, "r²SCAN": -2.39}, "in_HSE06": {"net_spin_moment_mu_B": 0, "atoms": [{"atom": "O256", "bonds_angstrom": {"Al220": 1.777, "Al210": 1.832, "Al254": 1.888}, "bond_angles_degrees": [101.2, 114.9, 141.3], "iao_charge": -0.9}, {"atom": "Al130", "bonds_angstrom": {"O242": 1.816, "O204": 1.879, "O146": 1.9, "O177": 1.944, "O141": 1.963}, "iao_charge": 1.28, "iao_charge_in_the_clean_stack": 1.28}, {"atom": "O251", "bonds_angstrom": {"Al143": 1.741, "Al170": 1.805, "Al175": 1.975}, "bond_angles_degrees": [89.6, 114.0, 127.0], "iao_charge": -0.89, "iao_charge_in_the_clean_stack": -0.88}, {"atom": "O196", "bonds_angstrom": {"Al169": 1.755, "Al161": 1.792, "Al168": 1.892}, "bond_angles_degrees": [116.9, 121.2, 121.4], "iao_charge": -0.9, "iao_charge_in_the_clean_stack": -0.87}, {"atom": "Al220", "bonds_angstrom": {"O173": 1.756, "O256": 1.777, "O236": 1.785, "O204": 1.804}, "bond_angles_degrees": [93.5, 93.7, 109.9, 112.7, 119.5, 128.2], "iao_charge": 1.35, "iao_charge_in_the_clean_stack": 1.31}, {"atom": "O242", "bonds_angstrom": {"Al130": 1.816, "Al224": 1.845, "Al161": 1.969}, "bond_angles_degrees": [94.5, 126.6, 136.4], "iao_charge": -0.9, "iao_charge_in_the_clean_stack": -0.87}], "new_bonds_angstrom": {"Al151–O188": 1.88, "Al210–O256": 1.83, "Al220–O256": 1.78, "Al254–O256": 1.89}, "broken_bonds_angstrom": {"Al130–O251": 2.33, "O196–Al220": 2.98, "Al220–O242": 2.86}, "largest_move_of_a_host_atom_angstrom": {"within 5 Å": 1.0, "beyond": 0.36}, "included_correction_for_periodic_images_eV": 0.22, "near_atoms_angstrom": {"O207": [-0.43, -0.2, 1.62], "O198": [0.78, 0.24, -1.5], "Al151": [-0.22, -1.8, 0.79], "Al252": [-1.44, 1.18, 1.23], "O188": [-1.87, -1.43, -0.04], "Al162": [2.04, 1.35, -0.93], "O190": [1.03, -2.46, -0.36], "O208": [-1.29, 2.45, 0.06], "O152": [2.43, 1.06, 0.93], "Al250": [1.86, -1.35, -1.64], "O176": [1.45, -1.81, 2.12], "O201": [-0.51, -1.79, -2.57], "Al145": [2.37, -0.35, 2.09], "Al132": [0.14, -0.08, -3.3], "O128": [3.19, -0.22, -1.08], "Al254": [-2.14, -1.92, -1.86], "O256": [-3.12, -0.32, -1.65], "Al210": [-3.59, -0.42, 0.11], "O223": [-1.21, -3.15, 1.49], "O236": [-1.2, 1.22, -3.31], "Al220": [-2.92, 0.86, -2.97], "O204": [-3.26, 2.52, -2.37], "Al168": [-1.02, 2.51, -4.65], "O173": [-3.84, -0.1, -4.12], "O196": [-2.06, 1.4, -5.77], "Al169": [-1.41, -0.18, -6.15], "O177": [-2.22, 3.89, -4.54], "Al130": [-3.95, 3.69, -3.67], "O242": [-4.41, 2.4, -4.86], "O141": [5.16, 3.77, -2.85], "O146": [-3.57, 5.33, -2.79], "Al224": [-5.31, 0.79, -4.8], "Al143": [4.26, 4.68, -4.03], "Al161": [-3.53, 2.02, -6.58], "Al175": [-5.2, -4.04, -5.77], "O251": [-5.28, 5.0, -5.08], "Al170": [-5.04, 4.37, -6.75]}}, "change of HSE06's formation energy in a cell of twice the area, eV": -0.03, "higher_forms_without_the_electronic_search": {"r²SCAN": [{"eV_higher": 0.51, "net_spin_moment_mu_B": 0, "new_bonds_angstrom": {"Al133–O142": 2.14, "Al210–O256": 1.99, "Al220–O256": 1.76, "O227–Al253": 2.06, "Al252–O256": 1.78}, "broken_bonds_angstrom": {"O117–Al182": 2.78, "Al132–O201": 2.46, "O142–Al252": 2.82, "O196–Al220": 3.11, "Al220–O242": 3.01}}, {"eV_higher": 0.72, "net_spin_moment_mu_B": 0, "new_bonds_angstrom": {"Al132–O256": 2.0, "Al133–O142": 1.98, "O198–Al252": 2.1, "Al220–O256": 1.87, "O227–Al253": 2.09, "Al252–O256": 1.95, "Al254–O256": 1.99}, "broken_bonds_angstrom": {"O117–Al182": 2.84, "Al132–O186": 3.02, "O142–Al252": 3.41, "Al220–O242": 2.78}}, {"eV_higher": 0.94, "net_spin_moment_mu_B": 0, "new_bonds_angstrom": {"Al194–O256": 1.86, "Al210–O256": 1.83, "O227–Al253": 2.11, "Al252–O256": 1.82}, "broken_bonds_angstrom": {"O117–Al182": 2.66}}]}}], "to_add_to_HSE06's_formation_energies_eV": {"with O from amorphous Al₂O₃ that is in equilibrium with the element Al": 5.0}, "charges_tried_and_not_held": {"HSE06": {"−1": "a hole lay in the stack's own filled states, wholly or in part"}, "r²SCAN": {"−1": "a hole lay in the stack's own filled states, wholly or in part"}}, "agreement_of_the_functionals": {"formation_energies_of_one_sign": "2 of 2"}, "run_times": ["r²SCAN relaxation in our DFT code, 18 runs (255 to 256 atoms): 63 to 345 s each on 16 vCPUs (AMD EPYC, Intel Xeon).", "search of the defect's forms with the learned potential PET-MAD, 2 runs (256 atoms): 570 to 1,260 s each on 16 vCPUs (AMD EPYC, Intel Xeon).", "r²SCAN single point with a search for lower states in our DFT code, 4 runs (255 to 256 atoms): 123 to 284 s each on 16 vCPUs (AMD EPYC, Intel Xeon).", "r²SCAN rough single points on the proposed forms in our DFT code, 8 runs (256 atoms): 106 to 139 s each on 16 vCPUs (AMD EPYC, Intel Xeon).", "relaxations with a learned potential, and not DFT, 4 runs (256 atoms): 8 to 30 s each on one shared H100.", "HSE06 relaxation in our DFT code (255 atoms): 289 s on 16 vCPUs (AMD EPYC).", "HSE06 single point with a search for lower states in our DFT code (255 atoms): 433 s on 32 vCPUs (AMD EPYC).", "HSE06 relaxation in our DFT code, 6 runs (256 to 511 atoms): 15 to 41 s each on one H100.", "HSE06 single point with a search for lower states in our DFT code, 2 runs (256 atoms): 33 to 34 s each on one H100.", "HISS single point with a search for lower states in our DFT code, 2 runs (256 atoms): 48 to 49 s each on one H100.", "HISS single point with a search for lower states in our DFT code (255 atoms): 512 s on 32 vCPUs (AMD EPYC).", "TASK single point with a search for lower states in our DFT code, 2 runs (256 atoms): 11 to 12 s each on one H100.", "TASK single point with a search for lower states in our DFT code (255 atoms): 87 s on 16 vCPUs (AMD EPYC).", "r²SCAN relaxation in our DFT code (255 atoms): 15 s on one H100.", "HSE06 relaxation in our DFT code (510 atoms): 31 s on one H200."]}